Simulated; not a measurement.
{"formula": "Pa2Sn2Se7", "space_group": "Imm2", "property": "relaxed structure and formation energy", "method": {"name": "r²SCAN+rVV10", "program": "dft", "known_error": "On compounds of Pa to Cm in our tests, with or without rVV10, it missed over 50 measured formation enthalpies by 0.07 to 0.08 eV per atom and 147 volumes by 2.2% on average. Its competing phases and elements may have used any of our builds. Put on one zero, their energies agreed within 0.13 meV per atom in nine of ten, but about one magnetic run in fifty ended in another state."}, "notes": ["A learned potential took the relaxation's first steps, and DFT finished it. No distortion of lower symmetry was looked for, except any that an order of spins or orbitals brings, so the crystal may be unstable against one.", "The values with spin–orbit coupling rest on a further run, with no atom moved. All the others leave it out. With Pa to Cm we haven't tested the coupling's effect on the formation energy against measurement, and it can differ much between functionals and between programs.", "The hull is built from a list of measured and predicted phases of these elements, in the same method. Most of those were relaxed by a learned potential and then loosely by DFT, which in a few left the potential's cell as it was.", "In our tests the cohesive energies of Th to Cm missed by up to 1 eV per atom.", "A label such as Sn1 counts that element's sites, in the structure's order.", "Our list of phases has no other structure of this formula, so none was compared.", "Few compounds of Pa have been made, so a missing competing phase is likelier than usual.", "Protactinium has no stable isotope, so this crystal is radioactive.", "Its two gaps alone don't show whether spin–orbit coupling has inverted the bands.", "With spin–orbit coupling a gap in r²SCAN+rVV10 is usually too narrow, unless the bands are inverted, so it needn't be nearer the real one than the gap without."], "caution": "Some of these results are doubtful; see the notes after them.", "structure": {"cell": {"a": 4.003, "b": 15.131, "c": 9.13}, "sites": [["Pa", "4d", 0, 0.242, 0], ["Sn", "2a", 0, 0, 0.2432], ["Sn", "2b", 0, 0.5, 0.2394], ["Se", "2a", 0, 0, 0.9428], ["Se", "4d", 0, 0.1277, 0.5133], ["Se", "4d", 0, 0.3182, 0.3031], ["Se", "4d", 0, 0.3489, 0.6908]], "relaxed_in": "r²SCAN+rVV10", "before_relaxation": {"source": "a calculated one from the Alexandria database", "space_group": "Imm2", "cell": {"a": 4.018, "b": 15.291, "c": 9.226}, "sites": [["Pa", "4d", 0, 0.2412, 0], ["Sn", "2a", 0, 0, 0.241], ["Sn", "2b", 0, 0.5, 0.2362], ["Se", "2a", 0, 0, 0.9417], ["Se", "4d", 0, 0.1288, 0.5117], ["Se", "4d", 0, 0.3179, 0.3025], ["Se", "4d", 0, 0.3477, 0.6902]]}}, "values": {"formation_energy_eV_per_atom": -1.103, "energy_above_hull_meV_per_atom": 23, "cohesive_energy_eV_per_atom": 4.7, "band_gap_eV": 0.51, "gap_is_direct": false, "least_direct_gap_eV": 0.61, "density_g_per_cm3": 7.52, "volume_Å3_per_atom": 25.14, "magnetic_order": "none", "formation_energy_with_spin_orbit_eV_per_atom": -1.11, "band_gap_with_spin_orbit_eV": 0.31, "least_direct_gap_with_spin_orbit_eV": 0.44, "dimensions_of_bonding": 3, "is_polar": true, "nearest_neighbours_Å": {"Sn–Se": 2.73, "Pa–Se": 2.81}, "neighbours": {"Pa": "9 Se (8 at 2.81 to 3.25 and 1 at 3.70 Å)", "Sn1": "7 Se (1 at 2.74, 4 at 3.08 and 2 at 3.13 Å)", "Sn2": "8 Se (2 at 2.73, 2 at 2.81 and 4 at 3.46 Å)", "Se1": "3 Sn (2 at 2.73 and 1 at 2.74 Å) and 2 Pa at 3.70 Å", "Se2": "2 Pa at 2.81 Å (91° apart) and 3 Sn (1 at 3.13 and 2 at 3.46 Å)", "Se3": "1 Sn at 2.81 Å and 3 Pa (2 at 2.84 and 1 at 3.00 Å)", "Se4": "3 Pa (2 at 2.99 and 1 at 3.25 Å) and 2 Sn at 3.08 Å"}, "lowest_mixture_of_other_formulas": [{"formula": "Pa2Se5", "space_group": "C2/c", "share_of_atoms": 0.636, "formation_energy_eV_per_atom": -1.496, "structure_is_from": "Alexandria"}, {"formula": "SnSe", "space_group": "Pnma", "share_of_atoms": 0.364, "formation_energy_eV_per_atom": -0.478, "structure_is_from": "the Materials Project"}], "energy_above_that_mixture_meV_per_atom": 23}, "notes_on_the_results": {"notes": ["With a gap as narrow as this crystal's, r²SCAN+rVV10 can put the wrong valley lowest, as it does in Ge.", "Through its 9 Se, Pa shares faces with 2 Pa and 2 Sn, edges with 4 Pa and 4 Sn, and corners with 1 Pa and 4 Sn. Through its 7 Se, Sn1 shares faces with 2 Pa, edges with 4 Pa and 4 Sn, and corners with 4 Pa and 2 Sn. Through its 8 Se, Sn2 shares faces with 2 Pa and 2 Sn, edges with 4 Pa and 2 Sn, and corners with 4 Pa and 2 Sn.", "The formation energy is relative to tetragonal Pa, grey Sn and trigonal Se.", "No moments survive from a start with parallel spins.", "The band gap is indirect, from Γ to a point near k = (0.42, 0.5, 0.5). The least direct gap lies at Γ. Here k is in the reciprocal axes of the conventional cell.", "At its size, the gap in r²SCAN+rVV10 is typically 20 to 40% too narrow, by our tests, and can be under half the real one."]}, "run_times": {"relaxation_and_ground_state": ["The learned potential PET-MAD, first guess at the structure, which DFT may not use (11 atoms): 9 s on 4 vCPUs (Intel Xeon).", "r²SCAN+rVV10 single point, 4 runs (11 atoms): from 21 s (48 k-points) to 41 s (192 k-points) on 4 vCPUs (Intel Xeon), summing to 2.0 min.", "r²SCAN+rVV10 relaxation (11 atoms, 80 k-points, 7 steps): 35 s on 16 vCPUs (Intel Xeon).", "r²SCAN+rVV10 single point with band energies (11 atoms, 80 k-points, bands at 100 k-points): 9 s on 16 vCPUs (AMD EPYC).", "r²SCAN+rVV10 single point with band energies (11 atoms, 80 k-points, bands at 25 k-points): 46 s on 4 vCPUs (Intel Xeon).", "r²SCAN+rVV10+SOC single point with band energies, 2 runs (11 atoms, 48 k-points): 25 s (bands at 9 k-points) and 40 s (with a search for the band edges over many further k-points) on 16 vCPUs (Intel Xeon).", "Together these used 41 vCPU-minutes."]}}